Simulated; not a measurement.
{"property": "the formation energy and dipole of a step, from a vicinal face", "crystal": "fcc Pt", "terrace": "(111)", "step": "the open step along [11-2]", "vicinal_face": "(354)", "PBEsol_sizes_ang": {"terraces' width": 11.08, "step's period": 4.8, "step's height": 2.26}, "series": ["The open step along [11-2] on Pt(111), by the terraces' width", "The open step along [11-2] between (111) terraces, on the (354) faces of fcc crystals, by the crystal"], "method": "Plane-wave PAW DFT in VASP 6.6.1, in r²SCAN+rVV10, PBEsol, RPBE and LDA, with the dataset Pt (made for PBE), a cutoff of 400 eV and 0.3 eV of first-order Methfessel–Paxton smearing, from which the energies are extrapolated to none. In rVV10, b is 11.95. PBEsol relaxed the atoms, keeping their symmetry, until no force passed 0.008 eV/Å, with rough real-space projectors and 16 k-points in the whole zone. Each method's energy is a single point on that structure, stretched to the method's own bulk lattice, on 72 k-points in PBEsol and as dense a mesh in the others. Each slab's energy includes a small correction for the truncation of its Ewald sum. The runs have no spin. There is no spin–orbit, zero-point or thermal term. No reconstruction was tried, though some real faces and edges have one.", "definitions": "A vicinal face is a regular staircase of terraces and steps, each one layer high. The step's energy is the face's energy less that of its terraces, for each period or length of step, so it includes the steps' interaction at this spacing. The terraces' part is read from a straight line through the energies of relaxed flat slabs of 4 to 11 layers, whose single points have 1600 k-points, at as many Pt atoms for the area projected on the terrace. That fit, and the mean that gives the terrace's work function, weight the thicker slabs more. The dipole is the fall in the work function from the flat terrace's, times the face's area for each period of step and the vacuum's permittivity, and is positive with its positive end outward. Each slab was cut from the bulk crystal with a centre of inversion, so that its two faces are alike, and no atom is held. Lengths are in Å, and atoms are listed from the outermost in. Neighbours are those within 3.32 Å as cut. An atom's move and the mean change in its distances to them are from the slab as cut. Its d centre is the mean energy of its filled d states, relative to the Fermi level.", "known_errors": "This method missed our check against 13 measured step energies, some of which are free energies at high temperature. r²SCAN+rVV10's median error was 17% (PBEsol 11%, LDA 14%, RPBE 41%), within our mark of 20%, but only 61% of clearly different pairs came in the right order, where we asked for 80%. Its eight values on Cu, Ag, Pt and Pb were all within 20%, and two on TiN(100) within 31%. On Nb(110) it was five times the measured value, whose surface probably held oxygen. Its dipoles were 28% under the measured one on Cu(111), and 76% under on Pt(111). In PBEsol tests, steps' energies on Cu(111), Cu(100), Ru(0001), Mo(110) and Ir(111) stayed within ±1.5% in slabs 16 to 24 Å thick. Al's were up to 17% higher at 18 Å than at 24 Å with a denser k-mesh and wider smearing, and their dipoles were up to 3.5 times as large, or of the other sign. From 24 to 36 Å, four of Al's then stayed within ±3%, though their dipoles still moved by 10 to 28%. One on Ir(110) varied by ±9% from 18 to 30 Å, one on Pb(100) by ±10% from 18 to 24 Å, and one on Pb(111) by ±13% from 18 to 36 Å. On wide terraces of Cu and Ag, a k-mesh 1.7 times as dense each way moved them by 1 to 3%. Relaxing in each method moved those on Cu, Ru, Mo and TiN(100) by at most 0.5%. None of 13 steps found a lower structure when shaken in a cell twice as long.", "step_energy_meV_per_period": {"r²SCAN+rVV10": 674, "PBEsol": 730, "RPBE": 491, "LDA": 778}, "step_energy_meV_per_ang": {"r²SCAN+rVV10": 139.8, "PBEsol": 152.1, "RPBE": 100.4, "LDA": 162.8}, "agreement": "The methods agree on its sign, and their range is 43% of their mean.", "changes_in_PBEsol's_energy_per_period_in_numerical_checks": {"a slab about 13 Å thick in place of 18": "+27 meV (4%)", "a k-mesh about 1.25 times as coarse each way": "+4 meV (1%)", "the two flat slabs of the nearest thicknesses in place of the line through all": "-16 meV (2%)"}, "trial_with_spin": "In r²SCAN+rVV10, on the relaxation's k-mesh and begun with 1 μB on each transition-metal atom, the thinner slab kept no moment over 0.05 μB.", "vicinal_face's_surface_energy_J_per_m2": {"r²SCAN+rVV10": 2.181, "PBEsol": 2.016, "RPBE": 1.388, "LDA": 2.184}, "vicinal_face's_work_function_eV": {"r²SCAN+rVV10": 5.63, "PBEsol": 5.63, "RPBE": 5.37, "LDA": 5.88}, "step_dipole_debye_per_period": {"r²SCAN+rVV10": 0.285, "PBEsol": 0.275, "RPBE": 0.249, "LDA": 0.271}, "change_in_PBEsol's_dipole_on_the_thinner_slab": "+0.011 debye (4%)", "in_PBEsol": {"missing_neighbours_per_period_beyond_the_terraces'": 4.0, "estimate_from_the_terrace's_energy_and_square_roots_of_neighbour_counts_meV_per_period": 1161, "fall_in_the_step's_energy_by_relaxation_meV_per_period": 486, "slab": {"face": "(354)", "atoms": {"Pt": 64}, "thickness_in_the_terrace's_layers": 8.0, "cell_ang": [[4.797, 0.0, 0.0], [-1.599, 11.306, 0.0], [0.0, 0.0, 29.4]], "upper_face's_atoms_that_lack_neighbours": ["Pt at -1.19 8.60 23.20; 6 neighbours; moved by +0.01 -0.22 -0.22; bonds -3.8%; d centre -2.54 eV", "Pt at 1.20 7.34 23.01; 8 neighbours; moved by +0.00 -0.12 -0.13; bonds -1.3%; d centre -2.72 eV", "Pt at 3.62 6.00 22.80; 9 neighbours; moved by +0.02 -0.10 -0.07; bonds -0.7%; d centre -2.83 eV", "Pt at 1.21 4.68 22.54; 9 neighbours; moved by +0.01 -0.06 -0.05; bonds -0.7%; d centre -2.81 eV", "Pt at 3.59 3.38 22.30; 9 neighbours; moved by -0.01 -0.02 -0.01; bonds -0.8%; d centre -2.82 eV", "Pt at 1.18 2.06 22.07; 9 neighbours; moved by -0.02 +0.02 +0.03; bonds -0.7%; d centre -2.82 eV", "Pt at 3.57 0.74 21.83; 9 neighbours; moved by -0.03 +0.06 +0.07; bonds -0.7%; d centre -2.79 eV", "Pt at -0.45 10.70 21.70; 10 neighbours; moved by -0.05 +0.07 +0.21; bonds +0.8%; d centre -2.82 eV", "Pt at 1.90 9.40 21.33; 11 neighbours; moved by -0.09 +0.13 +0.12; bonds +0.8%; d centre -3.06 eV"]}}, "terrace's_surface_energy_J_per_m2": {"r²SCAN+rVV10": 2.025, "PBEsol": 1.837, "RPBE": 1.275, "LDA": 1.993}, "terrace's_work_function_eV": {"r²SCAN+rVV10": 5.83, "PBEsol": 5.82, "RPBE": 5.54, "LDA": 6.07}, "bulk_lattices_ang": {"r²SCAN+rVV10": {"a": 3.935}, "PBEsol": {"a": 3.917}, "RPBE": {"a": 3.991}, "LDA": {"a": 3.902}}, "run_times": ["r²SCAN+rVV10 fit of a bulk lattice, in VASP (1 atoms): 153 s on 16 vCPUs (AMD EPYC).", "PBEsol fit of a bulk lattice, in VASP (1 atoms): 38 s on 16 vCPUs (AMD EPYC).", "RPBE fit of a bulk lattice, in VASP (1 atoms): 43 s on 16 vCPUs (AMD EPYC).", "LDA fit of a bulk lattice, in VASP (1 atoms): 37 s on 16 vCPUs (AMD EPYC).", "PBEsol relaxation of a slab, in VASP, 2 runs (46 to 64 atoms): 796 to 1,895 s each on 32 vCPUs (AMD EPYC).", "r²SCAN+rVV10 single point of a slab, in VASP, 2 runs (46 to 64 atoms): 1,044 to 9,770 s each on 32 vCPUs (AMD EPYC).", "PBEsol relaxation of a slab, in VASP, 8 runs (4 to 11 atoms): 54 to 413 s each on 16 vCPUs (AMD EPYC, Intel Xeon).", "r²SCAN+rVV10 single point of a slab, in VASP, 8 runs (4 to 11 atoms): 139 to 958 s each on 16 vCPUs (AMD EPYC, Intel Xeon).", "PBEsol single point of a slab, in VASP, 5 runs (46 to 64 atoms): 1,209 to 5,240 s each on 32 vCPUs (AMD EPYC).", "PBEsol single point of a slab, in VASP, 14 runs (4 to 11 atoms): 28 to 341 s each on 16 vCPUs (AMD EPYC, Intel Xeon).", "RPBE single point of a slab, in VASP (64 atoms): 4,005 s on 32 vCPUs (AMD EPYC).", "RPBE single point of a slab, in VASP, 9 runs (4 to 11 atoms): 38 to 425 s each on 16 vCPUs (AMD EPYC, Intel Xeon).", "LDA single point of a slab, in VASP (64 atoms): 3,804 s on 32 vCPUs (AMD EPYC).", "LDA single point of a slab, in VASP, 14 runs (4 to 11 atoms): 36 to 384 s each on 16 vCPUs (AMD EPYC, Intel Xeon)."]}